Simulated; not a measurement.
{"formula": "BaSrAg2Sb2", "space_group": "P-3m1", "property": "spin–orbit splittings at the band edges", "method": {"name": "r²SCAN with spin–orbit coupling", "program": "dft", "known_error": "In our tests on 11 semiconductors with no atom heavier than tellurium, r²SCAN's split-off energies were typically 5% under the measured ones (in Carrier and Wei, arXiv:cond-mat/0403409), while its gaps are usually too narrow, and its spin splittings have had only one test against measurement (Sakano et al., arXiv:1205.3005)."}, "notes": ["The bands, and so the gap, were made self-consistent with spin–orbit coupling, with no atom moved.", "The crystal has an inversion, which with time reversal keeps every level twofold, so no band's spins are split.", "The remaining notes are on the crystal's structure and ground state.", "With spin–orbit coupling a gap in r²SCAN+rVV10 is usually too narrow, so it needn't be nearer the real one than the gap without."], "caution": "The crystal's structure or ground state is in some doubt; see the notes after the results.", "structure": {"cell": {"a": 4.804, "c": 8.856}, "sites": [["Ba", "1a", 0, 0, 0], ["Sr", "1b", 0, 0, 0.5], ["Ag", "2d", "1/3", "2/3", 0.2707], ["Sb", "2d", "1/3", "2/3", 0.7406]], "relaxed_in": "r²SCAN+rVV10", "starting_structure": "a calculated one from the Alexandria database"}, "values": {"r²SCAN_gap_without_the_coupling_eV": 0.25, "r²SCAN_gap_with_the_coupling_eV": 0.09, "valence_top_at": "Γ", "conduction_bottom_at": "M", "valence_spin_splitting_meV": 0, "valence_spin_splitting_coefficient_α_eV_Å": 0, "conduction_spin_splitting_meV": 0, "conduction_spin_splitting_coefficient_α_eV_Å": 0}, "ground_state": {"method": "r²SCAN+rVV10", "program": "dft", "energy_above_hull_meV_per_atom": 0, "magnetic_order": "none"}, "notes_on_the_results": {"notes": ["Without the coupling, neither edge is a threefold level that lies clear of the other bands, so no split-off energy is given.", "The remaining notes are on the crystal's structure and ground state.", "In r²SCAN+rVV10, a gap as narrow as this crystal's is often half the real one, or less."]}, "run_times": {"this_property": ["r²SCAN single point, 2 runs (6 atoms): 9 s (75 k-points) and 11 s (243 k-points) on 4 vCPUs (Intel Xeon).", "r²SCAN single point with band energies, 2 runs (6 atoms, 196 k-points): 18 s (bands at 35 k-points) and 38 s (bands at 111 k-points) on 4 vCPUs (Intel Xeon).", "r²SCAN+SOC single point with band energies (6 atoms, 108 k-points, with a search for the band edges over many further k-points): 17 s on 16 vCPUs (Intel Xeon).", "Together these used 9.6 vCPU-minutes."]}}